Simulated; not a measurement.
{"formula": "W2AlB", "space_group": "P6_3/mmc", "property": "Bader charges", "method": {"name": "r²SCAN, with Bader's analysis of the density", "program": "our DFT code", "known_error": "In our tests on over 100 crystals, our DFT code's and VASP's mean charges of an element differed by 0.01 e in the median, and by about 0.3 e at most, in perchlorates, where our DFT code's match a calculation with all the electrons."}, "notes": ["A Bader charge is not an oxidation state: in a salt it's usually smaller, and in an alloy it also counts how the atoms share the space.", "Our own script averages the atoms' charges, and gives any maximum of the density on a bond between two like atoms of a non-metal or metalloid to those atoms.", "Electrons between the atoms, as in an electride, count as an atom's unless the density has a maximum there.", "The values leave out spin–orbit coupling."], "values": {"mean_charges_e": {"W": 0.1, "Al": 0.96, "B": -1.16}, "mean_basin_volumes_Å3": {"W": 17.4, "Al": 10.7, "B": 8.7}}, "structure": {"cell": {"a": 3.058, "c": 13.389}, "sites": [["W", "4f", "1/3", "2/3", 0.5919], ["Al", "2c", "1/3", "2/3", 0.25], ["B", "2a", 0, 0, 0]], "relaxed_in": "r²SCAN", "starting_structure": "a calculated one from the Open Quantum Materials Database"}, "ground_state": {"method": "r²SCAN", "program": "our DFT code", "energy_above_hull_meV_per_atom": 123, "magnetic_order": "none"}, "run_times": {"this_property": ["Our DFT code, r²SCAN single point with Bader charges (8 atoms, 1,024 k-points): 22 s on 4 vCPUs (AMD EPYC)."]}}